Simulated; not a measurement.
{"formula": "C2H8INS", "space_group": "P2_1/c", "property": "refractive index and optical absorption", "method": {"name": "r²SCAN+rVV10 by independent particles, moved to HSE06's gap, without excitons, local fields, phonons or spin–orbit coupling", "program": "dft", "known_error": "In our tests on three crystals of molecules or rare-gas atoms the refractive index was 6 to 9% too high, partly because their relaxed cells are denser than the measured ones."}, "notes": ["If p, d or f levels of I form a band edge, spin–orbit coupling mixes them, which can brighten a weak or forbidden transition, though not one that parity forbids, and can shrink the spread between polarisations.", "The onsets rest on HSE06's gap, which is too narrow in such crystals, and leave out excitons, which lower a real edge and so take back much of that error, or reverse it. In our two tests, that gap lay 0.3 and 0.4 eV above the measured edge of absorption.", "The remaining notes are on the crystal's structure and ground state.", "In a crystal of molecules, the gap in r²SCAN+rVV10 was typically 35 to 45% narrower than by G₀W₀ in our tests.", "With spin–orbit coupling a gap in r²SCAN+rVV10 is usually too narrow, so it needn't be nearer the real one than the gap without."], "caution": "Some of these results are doubtful; see the notes after them.", "values": {"refractive_index_at_long_wavelengths": 1.78, "electronic_permittivity": 3.18, "refractive_index_at_589_nm": 1.82, "refractive_index_at_589_nm_by_polarisation": {"at 16° from c": 1.77, "at 29° from a": 1.84, "along b": 1.84}, "birefringence_at_long_wavelengths": 0.067, "birefringence_at_589_nm": 0.071, "abbe_number": 31, "onset_of_direct_absorption_at_1_per_μm_eV": 5.28, "onset_above_band_gap_eV": 0.16, "onset_of_direct_absorption_at_10_per_μm_eV": 5.63, "direct_absorption_at_589_nm_per_μm": 0, "efficiency_of_an_ideal_solar_cell_0.5_μm_thick_by_direct_absorption_percent": 0.0}, "structure": {"cell": {"a": 7.798, "b": 9.094, "c": 8.923, "beta": 103.04}, "sites": [["C", "4e", 0.1267, 0.1804, 0.2887], ["C", "4e", 0.1642, 0.0692, 0.1748], ["H", "4e", -0.0155, 0.1857, 0.2776], ["H", "4e", 0.1166, 0.5391, 0.6985], ["H", "4e", 0.104, 0.1003, 0.0566], ["H", "4e", 0.1874, 0.1487, 0.4069], ["H", "4e", 0.3659, 0.1541, 0.831], ["H", "4e", 0.3748, 0.5373, 0.6187], ["H", "4e", 0.4126, 0.144, 0.1457], ["H", "4e", 0.4232, 0.0336, 0.2964], ["N", "4e", 0.3564, 0.0529, 0.1847], ["S", "4e", 0.1972, 0.1343, 0.7523], ["I", "4e", 0.3495, 0.72, 0.9799]], "relaxed_in": "r²SCAN+rVV10", "starting_structure": "a measured one from the Crystallography Open Database"}, "ground_state": {"method": "r²SCAN+rVV10", "program": "dft", "energy_above_hull_meV_per_atom": 73, "magnetic_order": "none"}, "notes_on_the_results": {"notes": ["Every transition is moved up by 0.69 eV, which makes the least direct gap 5.13 eV, as in HSE06. That is also its band gap, to within 0.02 eV.", "The transition across r²SCAN+rVV10's least direct gap, at Γ, is weak: its Kane energy 2|p|²/m is 0.32 eV, as a mean over polarisations. The first transition at that point whose mean Kane energy is 1 eV or more lies 0.51 eV higher.", "Some polarisation reaches 1 per μm at 5.17 eV, and at 5.52 eV all of them do, a spread of 0.35 eV. The first polarisation lies at 30° from c and the last along b, 90° apart.", "Up to 12 eV, the mean ε₂, smoothed by 0.1 eV, has peaks of 4.8 at 7.5 eV and 3.9 at 8.6 eV.", "Spin–orbit coupling, which is left out, narrows the least direct gap by 0.18 eV, and may move the onsets by as much."]}, "run_times": {"this_property": ["HSE06 single point with band energies (52 atoms, 8 k-points, bands at 4 k-points): 45 s on 16 vCPUs (Intel Xeon).", "r²SCAN+rVV10 single point with independent-particle optics (52 atoms, 36 k-points, 228 bands, k·p interpolation between the k-points): 69 s on 16 vCPUs (Intel Xeon).", "r²SCAN+rVV10 single point with independent-particle optics (52 atoms, 36 k-points, 1 k-point for the optics, 84 empty bands): 22 s on 16 vCPUs (Intel Xeon).", "Together these used 36 vCPU-minutes."]}}